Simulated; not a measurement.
{"kind": "a ferroelectric domain wall's energy and its barrier to moving", "material": "ZnS", "phase": "wurtzite (P6₃mc), whose non-polar parent has flat hexagonal layers. That phase is assumed, and needn't be the stable one, nor switch in practice", "condition": "a bulk crystal strained across its polar axis, by +4% in both directions, with c relaxed, as in a film", "wall": "180° wall on (31-40), an IDB* with a kink every 3½ cells, whose step moves those kinks", "method": "Plane-wave PAW DFT at 0 K, with no applied field and no zero-point energy, in our DFT code, whose builds are named with the runs below. The main method is r²SCAN+rVV10, on whose forces the structures were relaxed. The periodic cell has 140 sites and two walls, and is 33 Å long. Its first two vectors are the single domain's, and its third was free, under that domain's own stress, so that the energies are enthalpies. The two domains were joined at a plane and relaxed, from 3 starts. The learned potential PET-MAD then relaxed 15 shaken or shifted copies of one wall, and DFT tried 1 of the other forms that it found. The step is a climbing elastic band of 7 images, on which one wall moves by 0.95 Å to its next like place, everywhere at once. PET-MAD relaxed 4 starting paths, and DFT 2 of them, with steps that the potential proposed. All that was done again in r²SCAN and PBEsol, each from its own relaxed crystal. The values in LDA and HSE06 are single points on the main method's structures, stretched to each one's own lattice, which tend to agree better than separate relaxations would. Our DFT code's energies are on a 3×2×1 k-mesh through Γ, where the relaxations had it shifted, at a cutoff of 360 eV (300 in HSE06). Its search for lower electronic states was on for each of those points, which were closed shells, without spin. A real wall moves far more easily, by small nuclei and with the help of heat.", "numerical_checks": "In a few early wurtzites and PbTiO₃, VASP's wall energies and barriers on the same structures lay within 3% of these. In 19 walls a search three times as wide changed no energy by over 0.1%, and lowered no barrier by over 3.4 mJ/m² (7%). In short cells of 17 wurtzites and PbTiO₃ the RPA's wall energies lay 3 to 14% over r²SCAN's, and its barriers within 9%. In AgI, CuI and CuBr its energies were 25 to 290% higher, and its barriers up to 41%. In nine fluorites its energies lay within 3%, but for the Pbca wall's, which were about 10 mJ/m² (35 to 71%) lower, and its barriers were up to 54% higher. In longer cells GaN's values moved by under 1%, and the energy and barrier of PbTiO₃'s 90° wall by 1.5 and 11%.", "series": ["The 180° wall on (31-40), an IDB* with a kink every 3½ cells, whose step moves those kinks, in bulk ZnS that is strained across its polar axis, changing the biaxial strain"], "lab_check": "No measured barrier or binding energy was found, nor any directly measured wall energy, so those are unchecked. The main method met five of six marks on walls' structure and gap, which were set beforehand. At GaN's (10-10) wall one domain's Ga layers lie 7.5 pm along c from the other's N layers, against a measured 8 ± 1 (7% less), and the wall expands by 4.7 pm, against 0 ± 4, which is the miss (1.7% of the planes' spacing; Labat et al., doi:10.1021/acsnano.5b03857). That plane is lower than (11-20), as is seen. The gap there is unchanged within 0.4%, where luminescence suggests a fall of 0.55% (arXiv:1607.04036). That met its mark only barely, so small changes of a gap shouldn't be trusted. In GaN with 31% Sc, the steps between facing columns are 2% larger for the metals, and 15% smaller for N, than those imaged in a film that its authors modelled at that share (arXiv:2312.08645).", "wall_energy_mJ_per_m2": {"r²SCAN+rVV10": 133.6, "r²SCAN": 120.8, "PBEsol": 121.1, "LDA": 140.1, "HSE06": 107.5}, "barrier_to_one_step_mJ_per_m2": {"r²SCAN+rVV10": 50.5, "r²SCAN": 50.7, "PBEsol": 51.7, "LDA": 55.4, "HSE06": 49.7}, "agreement": "The methods agree on the sign of the wall's energy, and span 23% of the largest value. The methods agree on the sign of the barrier, and span 10% of the largest value.", "frame": "The wall lies in the xy plane, with the domain A above it and B below, and a step moves it upwards, so that B grows. From the non-polar parent, A's cations are shifted against its anions towards +x, and B's towards −x, and at a 90° wall both towards +z as well. A row is a line of atoms along x.", "in_r²SCAN+rVV10": {"single_domain": {"lattice_Å": {"a": 3.943, "c": 6.08}, "tensile_stress_GPa": {"a": 5.7, "c": 0.0}, "change_of_polarisation_as_the_wall_passes_by_Berry_phases_µC_per_cm2": 116.5}, "expansion_across_the_wall_pm": 9, "offset_of_A's_cation_lattice_from_B's_along_x_and_y_pm": [97, 0], "rows_across_the_wall": {"columns": "element, height above the wall (Å), shift along x (Å) from the middle of its three anions in the basal plane and the two along c", "rows": ["Zn -7.7 -0.698", "Zn -7.4 -0.698", "Zn -6.8 -0.698", "Zn -6.5 -0.697", "Zn -5.8 -0.701", "Zn -5.5 -0.696", "Zn -4.9 -0.703", "Zn -4.6 -0.699", "Zn -3.9 -0.703", "Zn -3.6 -0.692", "Zn -3.0 -0.696", "Zn -2.7 -0.683", "Zn -2.1 -0.613", "Zn -1.7 -0.685", "Zn -1.1 -0.615", "Zn -0.8 -0.601", "Zn -0.2 -0.605", "Zn 0.2 0.605", "Zn 0.8 0.601", "Zn 1.1 0.615", "Zn 1.7 0.685", "Zn 2.1 0.613", "Zn 2.7 0.683", "Zn 3.0 0.696", "Zn 3.6 0.692", "Zn 3.9 0.703", "Zn 4.6 0.699", "Zn 4.9 0.703", "Zn 5.5 0.696", "Zn 5.8 0.701", "Zn 6.5 0.697", "Zn 6.8 0.698", "Zn 7.4 0.698", "Zn 7.7 0.698", "Zn 8.4 0.698"]}, "bonds_and_charges": {"about": "An ion's neighbours are the counter-ions within 1.27 times the mean of its three shortest bonds.", "in_a_domain": {"Zn": {"ions_by_number_of_neighbours": {"4": 2}, "shortest_mean_longest_bond_Å": [2.342, 2.371, 2.381], "least_and_most_Bader_charge": [0.98, 0.98]}, "S": {"least_and_most_Bader_charge": [-0.98, -0.98]}}, "within_2.9_Å_of_the_wall": {"Zn": {"ions_by_number_of_neighbours": {"4": 12}, "shortest_mean_longest_bond_Å": [2.342, 2.373, 2.424], "least_and_most_Bader_charge": [0.98, 0.98]}, "S": {"least_and_most_Bader_charge": [-0.99, -0.97]}}, "the_same_at_the_top_of_the_step": {"Zn": {"ions_by_number_of_neighbours": {"4": 12}, "shortest_mean_longest_bond_Å": [2.328, 2.382, 2.935], "least_and_most_Bader_charge": [0.98, 1.0]}, "S": {"least_and_most_Bader_charge": [-1.03, -0.97]}}}, "step": {"wall's_area_in_the_cell_Å2": 86.4, "images'_energies_meV": [0, 137, 273, 234, 183, 235, 273, 121, 0], "share_of_the_step's_dipole_by_formal_charges": [0.0, 0.13, 0.3, 0.41, 0.5, 0.59, 0.7, 0.89, 1.0], "furthest_move": "Zn, by 0.97 Å", "order": "The cell's 2 moving rows go one after another.", "field_that_would_tilt_every_image_below_the_start_to_first_order_MV_per_cm": 18.0}}, "in_r²SCAN": {"lattice_Å": {"a": 3.959, "c": 6.106}, "tensile_stress_GPa": {"a": 5.6, "c": 0.0}, "change_of_polarisation_as_the_wall_passes_by_Berry_phases_µC_per_cm2": 116.1}, "in_PBEsol": {"lattice_Å": {"a": 3.933, "c": 6.061}, "tensile_stress_GPa": {"a": 5.5, "c": 0.0}, "change_of_polarisation_as_the_wall_passes_by_Berry_phases_µC_per_cm2": 117.5}, "band_edges": {"about": "On the k-mesh, with the potentials lined up in the middles of the domains.", "r²SCAN+rVV10": {"gap_of_a_single_domain_eV": 2.468, "gap_of_the_cell_with_walls_eV": 2.453, "shifts_of_its_valence_and_conduction_edges_eV": [0.02, 0.01]}, "HSE06": {"gap_of_a_single_domain_eV": 3.008, "gap_of_the_cell_with_walls_eV": 2.991, "shifts_of_its_valence_and_conduction_edges_eV": [0.02, 0.01]}}, "structure_in_r²SCAN+rVV10": {"about": "The atoms within 5.5 Å of the plane where the domains were joined, in Å.", "cell": [[6.08, 0.0, 0.0], [0.0, 14.216, 0.0], [0.0, 8.208, 33.323]], "atoms": ["Zn 2.624 -1.218 -4.949", "S 0.284 -1.210 -4.926", "Zn -0.413 6.999 -4.619", "S 3.325 6.986 -4.622", "Zn 2.624 9.172 -3.997", "S 0.284 9.182 -3.977", "Zn -0.409 3.167 -3.661", "S 3.329 3.166 -3.684", "Zn 2.628 5.345 -3.038", "S 0.288 5.356 -3.041", "Zn -0.404 -0.658 -2.704", "S 3.333 -0.673 -2.740", "Zn 2.624 1.504 -2.162", "S 0.263 1.527 -2.088", "Zn -0.405 9.739 -1.755", "S 3.333 9.717 -1.788", "Zn 2.624 11.892 -1.205", "S 0.264 11.920 -1.132", "Zn -0.407 5.961 -0.860", "S 3.308 5.893 -0.835", "Zn 2.631 8.064 -0.246", "S 0.268 8.106 -0.180", "Zn 0.555 2.090 0.247", "S 2.918 2.049 0.182", "Zn 3.593 4.194 0.862", "S -0.123 4.261 0.836", "Zn 0.561 12.479 1.206", "S 2.921 12.451 1.133", "Zn 3.590 0.415 1.757", "S -0.148 0.437 1.790", "Zn 0.561 8.651 2.164", "S 2.922 8.627 2.090", "Zn 3.589 10.812 2.706", "S -0.148 10.828 2.742", "Zn 0.557 4.810 3.039", "S 2.897 4.798 3.043", "Zn 3.594 6.987 3.663", "S -0.144 6.989 3.685", "Zn 0.561 0.982 3.999", "S 2.901 0.973 3.979", "Zn 3.598 3.156 4.621", "S -0.140 3.168 4.623", "Zn 0.562 11.372 4.950", "S 2.901 11.365 4.929"]}, "run_times": ["r²SCAN+rVV10 relaxation of the unit cell in our DFT code, with starts or steps proposed by the learned potential PET-MAD, and its Berry phases, 2 runs (4 atoms): 22 to 28 s each on 8 vCPUs (AMD EPYC).", "r²SCAN+rVV10 relaxations and elastic bands of a clean wall in our DFT code, with starts or steps proposed by the learned potential PET-MAD (140 atoms): 1,439 s on 16 vCPUs (AMD EPYC).", "r²SCAN+rVV10 single points in our DFT code, with a search for lower electronic states (140 atoms): 122 s on 16 vCPUs (AMD EPYC).", "LDA relaxation of the unit cell in our DFT code, with starts or steps proposed by the learned potential PET-MAD, and its Berry phases, 2 runs (4 atoms): 22 to 40 s each on 8 vCPUs (AMD EPYC).", "LDA single points in our DFT code, with a search for lower electronic states (140 atoms): 77 s on 16 vCPUs (AMD EPYC).", "HSE06 relaxation of the unit cell in our DFT code, with starts or steps proposed by the learned potential PET-MAD, 2 runs (4 atoms): 25 to 41 s each on 8 vCPUs (AMD EPYC).", "HSE06 single points in our DFT code, with a search for lower electronic states (140 atoms): 40 s on one H200.", "r²SCAN relaxation of the unit cell in our DFT code, with starts or steps proposed by the learned potential PET-MAD, and its Berry phases, 2 runs (4 atoms): 22 to 24 s each on 8 vCPUs (AMD EPYC).", "r²SCAN relaxations and elastic bands of a clean wall in our DFT code, with starts or steps proposed by the learned potential PET-MAD (140 atoms): 1,101 s on 16 vCPUs (AMD EPYC).", "r²SCAN single points in our DFT code, with a search for lower electronic states (140 atoms): 83 s on 16 vCPUs (AMD EPYC).", "PBEsol relaxation of the unit cell in our DFT code, with starts or steps proposed by the learned potential PET-MAD, and its Berry phases, 2 runs (4 atoms): 19 to 31 s each on 8 vCPUs (AMD EPYC).", "PBEsol relaxations and elastic bands of a clean wall in our DFT code, with starts or steps proposed by the learned potential PET-MAD (140 atoms): 1,867 s on 16 vCPUs (AMD EPYC).", "PBEsol single points in our DFT code, with a search for lower electronic states (140 atoms): 90 s on 16 vCPUs (AMD EPYC)."]}